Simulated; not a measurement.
{"property": "adsorption energy", "adsorbate": "thiophene", "adsorbate_name": "thiophene", "adsorbate_formula": "C4H4S", "surface": "bare θ-TaN(0001), ending in Ta", "series": ["Adsorption of aromatic rings on bare θ-TaN(0001), ending in Ta, changing the ring"], "definition": "The energy of the slab with one adsorbate, less those of the relaxed clean slab and the free adsorbate, so that a negative one means binding. It has no zero-point, thermal or spin–orbit term.", "method": "Plane-wave PAW DFT, with a dipole correction and Gaussian smearing of 0.2 eV, extrapolated to none. r²SCAN+rVV10 relaxed the slabs at a cutoff of 570 eV with a shifted 2×2 mesh, and their energies are single points with a shifted 3×3 mesh. rev-vdW-DF2 and vdW-DF2 each relaxed the lowest structure and its references again, with no search of its own (so a looser form may be lower in it) and with the slab scaled to its own lattice, at 510 eV (570 for vdW-DF2). The free adsorbate is in a box, at Γ with 0.01 eV of smearing, relaxed from a conformer that the learned potential OrbMol chose. The DFT code's cutoffs are the middle of a smooth edge, and its single points have its search for lower electronic states. The slab's runs have no spin.", "slab": "The slab was cut from the bulk crystal, with 7 atomic layers, and Ta outermost on both sides. The lowest 3 are held at the bulk's places. Its cell has 48 Ta and 36 N, and one adsorbate on one side, which is 1.12 per nm².", "search": "The learned potential PET-MAD with D3 and another learned potential proposed poses from 240 starts and 64 further moves. DFT took a few steps in 15 trials, and went on to relax 3. The search was for the whole molecule, and didn't look for its reactions, whose products may lie much lower. Starts were put in contact, so a barrier may lie between the gas and a structure here.", "known_errors": "Against 5 measured energies of small molecules on RuO₂, IrO₂ and TiN, r²SCAN+rVV10 failed our check. It missed them by 0.47 eV on average (41% of their mean), mostly binding too strongly. The other methods' errors in the energies were 31% in rev-vdW-DF2, 17% in vdW-DF2 and 36% in RPBE. None of those adsorbates had S. Against the RPA on its own structures, on Cu, Ru, Mo and TiN, r²SCAN+rVV10 bound molecules more strongly by 0.42 eV on average (44%, in 38 cases), and atoms and radicals by 0.45 eV (12%, in 17). rev-vdW-DF2 did so by 21% and 13%. In 70 random cases, two searches that were at least as thorough as this one differed by over 0.05 eV in five (by up to 1.2 eV, or about 50%), and in a sixth only one of them found a minimum with the molecule whole. So a lower structure is missed in a few per cent or more. In 25 cases, 1.3 to 2 times the area moved the energy by 0.02 eV on average (1%), and 0.19 at most. On ten metallic faces two more held layers moved CO's and O's energies by 0.06 eV on average (2%), and by 0.13 at most.", "notes": ["θ-TaN has the structure of WC, and isn't the usual hexagonal phase, ε. Barrier films are mostly cubic or amorphous.", "The energies here count from a higher, metastable form."], "adsorption_energy_eV": {"r²SCAN+rVV10": -4.12, "rev-vdW-DF2": -3.47, "vdW-DF2": -1.86}, "agreement": "The 3 functionals agree on the sign. They span 2.26 eV, or 55% of r²SCAN+rVV10's value.", "lower_product_from_another_start": {"about": "So in r²SCAN+rVV10 the whole adsorbate is at best metastable. The barrier to this wasn't calculated and may be high, and other products may lie lower.", "binding": "It is split into 2 × C2H2 (bonded to the surface's Ta) and S (bonded to the surface's Ta). Within the adsorbate 1 C–C and 2 S–C bonds opened.", "energy_from_the_same_zero_eV": {"r²SCAN+rVV10": -10.9, "rev-vdW-DF2": -9.97, "vdW-DF2": -8.19}}, "log10_of_the_desorption_rate_per_s": {"about": "Only an estimate, which takes the binding energy for the barrier. Its prefactor of 1e16 per second is assumed, and could be off by two or three powers of ten. Each 0.1 eV of error in the energy is about another, and r²SCAN+rVV10 mostly binds too strongly, so the true rate is probably higher, and may lie outside the range. A reaction may come first.", "150 °C": {"r²SCAN+rVV10": -33, "range_over_the_functionals": [-33, -6]}, "300 °C": {"r²SCAN+rVV10": -20, "range_over_the_functionals": [-20, 0]}}, "in_r²SCAN+rVV10": {"geometry": {"about": "A bond here is a distance within 0.4 Å of the sum of two covalent radii, or 0.3 Å with H.", "binding": "2 of its C are each bonded to 1 Ta of the surface; its S is bonded to 3 Ta of the surface; 2 of its C are each bonded to 2 Ta of the surface.", "bonds_to_the_surface": {"adsorbate C (which had bonds to 1 C, 1 H and 1 S) to surface Ta (which had 3 N among its neighbours)": {"ang": [2.14, 2.14], "bond_index_ICOBI": [0.65, 0.64]}, "adsorbate S (which had bonds to 2 C) to surface Ta (which had 3 N among its neighbours)": {"ang": [2.48, 2.62, 2.62], "bond_index_ICOBI": [0.51, 0.28, 0.28]}, "adsorbate C (which had bonds to 2 C and 1 H) to surface Ta (which had 3 N among its neighbours)": {"ang": [2.32, 2.32, 2.5, 2.5], "bond_index_ICOBI": [0.42, 0.42, 0.25, 0.25]}}, "height_of_its_lowest_C_over_the_outermost_Ta_ang": 1.9, "its_most_changed_bonds_free_and_adsorbed_ang": {"C–C": [[1.417, 1.572], [1.368, 1.484], [1.368, 1.484]], "S–C": [[1.709, 1.846], [1.709, 1.844]], "C–H": [[1.081, 1.094], [1.081, 1.094], [1.078, 1.083], [1.078, 1.082]]}, "largest_move_in_the_slab_but_for_H_ang": {"Ta": 0.09}, "shortest_distance_to_its_periodic_images_ang": 6.27}, "parts_of_the_energy_eV": {"straining_the_slab": 0.21, "straining_the_adsorbate": 4.07, "between_its_periodic_images_without_the_slab": 0.01, "joining_the_two_in_those_shapes": -8.41}, "rVV10's_term_within_the_whole_eV": -0.63, "bader_charges_e": {"net_on_the_adsorbate's_atoms": -1.8, "at_its_closest_bonds_before_and_after": {"adsorbate C (which had bonds to 1 C, 1 H and 1 S)": [-0.24, -0.42], "adsorbate S (which had bonds to 2 C)": [0.26, -0.33], "adsorbate C (which had bonds to 2 C and 1 H)": [0.01, -0.44], "surface Ta (which had 3 N among its neighbours)": [0.79, 1.2]}}, "dipole_of_the_free_adsorbate_debye": 0.51, "work_function_clean_and_covered_eV": [5.23, 4.02], "d_band_centre_of_the_clean_site_from_the_fermi_level_eV": {"Ta": 1.42}, "structure": {"about": "In Å, from the slab's nearest atom, with z along the outward normal.", "cell_ang": [[10.15, 0.0, 0.0], [-5.075, 8.79, 0.0], [0.0, 0.0, 30.0]], "adsorbate": ["C 1.39 0.94 1.85", "C 2.76 0.16 1.85", "C 2.60 -1.29 2.13", "S 0.81 -1.65 1.87", "C 0.22 0.08 2.13", "H 1.36 1.87 2.42", "H 3.58 0.59 2.42", "H 2.97 -1.73 3.04", "H -0.34 0.19 3.04"], "nearest_atoms_of_the_slab": ["Ta 0.00 0.00 0.00", "Ta 2.64 -1.53 0.00", "Ta 2.60 1.44 -0.07", "Ta 0.03 -3.01 -0.06", "Ta 0.03 2.93 -0.05", "Ta 5.17 -0.03 -0.05", "N 0.89 -1.51 -1.51", "N 0.89 1.43 -1.51", "N 3.44 -0.04 -1.51", "Ta 2.59 4.36 -0.08", "Ta 5.12 2.90 -0.08", "Ta -2.53 1.42 -0.05", "Ta 5.14 -3.00 -0.05", "Ta -2.52 -1.51 -0.07", "Ta 2.59 -4.47 -0.07"]}}, "as_the_other_functionals_relaxed_it": {"rev-vdW-DF2": {"lattice_longer_by_percent": 0.3, "bond_from_its_C_to_Ta_ang": 2.15}, "vdW-DF2": {"lattice_longer_by_percent": 2.7, "binding": "4 of its C are each bonded to 1 Ta of the surface; its S is bonded to 1 Ta of the surface.", "bond_from_its_C_to_Ta_ang": 2.18}}, "orbital_levels_from_the_vacuum_eV": {"about": "An empty level within 1.2 eV of the vacuum is left out.", "r²SCAN+rVV10": {"free_adsorbate": {"highest_filled": -6.04}}}, "runs_below": "They are those on the slab with its adsorbate, and any that ran out of memory. The references' had like inputs, and are left out with their warnings. The first steps were stopped after six on purpose, which the DFT code can call a failure.", "run_times": ["relaxations with a learned potential, and not DFT (93 atoms): 35 s on one shared H100.", "search for poses with the learned potential PET-MAD-S 1.6.0 and D3 (93 atoms): 835 s on 16 vCPUs (AMD EPYC).", "r²SCAN+rVV10 first steps from several poses in the DFT code, 5 runs (93 atoms): 589 to 3,879 s each on 8 vCPUs (AMD EPYC, Intel Xeon).", "r²SCAN+rVV10 relaxation (93 atoms): 1,656 s on 8 vCPUs (Intel Xeon).", "run in the DFT code that needed more memory, 2 runs: 762 to 2,118 s each on 8 vCPUs (AMD EPYC, Intel Xeon).", "r²SCAN+rVV10 single point (93 atoms): 709 s on 16 vCPUs (Intel Xeon).", "r²SCAN+rVV10 single point (93 atoms): 1,283 s on 8 vCPUs (Intel Xeon).", "rev-vdW-DF2 relaxation, 2 runs (93 atoms): 302 to 437 s each on 8 vCPUs (Intel Xeon).", "rev-vdW-DF2 single point, 2 runs (93 atoms): 168 to 283 s each on 8 vCPUs (AMD EPYC, Intel Xeon).", "vdW-DF2 relaxation, 2 runs (93 atoms): 257 to 439 s each on 8 vCPUs (AMD EPYC).", "vdW-DF2 single point, 2 runs (93 atoms): 164 to 519 s each on 8 vCPUs (AMD EPYC, Intel Xeon)."]}